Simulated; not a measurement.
{"property": "hyperfine couplings of a paramagnetic defect, as ESR and ENDOR would see them", "host": "diamond", "formula": "C", "defect": "Ag on a site of C", "symbol": "Ag_C", "charge": 0, "spin_S": "3/2", "method": "Every coupling is calculated by DFT, and not measured, in the plane-wave PAW program VASP 6.6.1 (a patched build), with the tensors as in Szász, Hornos, Marsman and Gali (Phys. Rev. B 88, 075202). Each is under its method's name: the screened hybrid HSE06; DD-PBE0, an unscreened hybrid with a share of 1/ε∞ = 0.173 of exact exchange (with ε∞ from r²SCAN in our DFT code); the meta-GGA r²SCAN; or the GGA PBEsol. With less exact exchange a trapped carrier tends to spread further. The cell has 216 sites, on r²SCAN's lattice from our DFT code, with the Γ point alone, a cutoff of 400 eV and the PAW files Ag_sv_GW and C. The starting structure and the spin came from an earlier search over sites, shapes and spins, in r²SCAN and HSE06 in our DFT code. HSE06 relaxed it at that spin, aiming at forces under 0.05 eV/Å. Each method was then made self-consistent at that one structure and spin, from HSE06's orbitals. The contact term includes VASP's perturbative term for the core's polarisation at Ag and C, which VASP finds with a GGA's potential in every method. No zero-field splitting is given, since this method can't give one for spins on heavier atoms or on separate anions. The calculation is scalar-relativistic, with no spin–orbit coupling, and so has no g shift and no orbital term. It has no vibrations either. Nuclear spins, moments and abundances are from EasySpin's table, after Stone (IAEA INDC(NDS)-0658 and 0650).", "lab_check": "For transition-metal guests' own nuclei, the method missed its check against 28 measured couplings: HSE06's median error in a coupling's size was 39%, with 8 within 30%. DD-PBE0's was 39%, r²SCAN's 51% and PBEsol's 48%. Even the 16 d³ and d⁵ ions of V to Fe, which have little orbital moment, were all too small in size in HSE06, by 30 to 57%. The 5 d⁷ and d⁸ ions of Co, Ni and Cu, whose orbital term is left out, were all too large, by 15 to 216%. For nuclei other than transition-metal guests' own, the method passed its check against 73 measured couplings of 45 centres: HSE06's median error in a coupling's size was 7%, with 65 within 30%. DD-PBE0's was 7%, r²SCAN's 10% and PBEsol's 19%. HSE06's median error in 16 measured quadrupole couplings' sizes was 8%, and 58 of 71 centres had the point group of their source's model. Signs weren't checked, and many of the measured values were read from abstracts or from others' tables. Another 8 measured centres have no finished calculation.", "known_error": "In tests in HSE06 on a few centres, the largest coupling of the atom with the most spin changed by up to 7% in a cell twice as large (5 centres, in SiC, AlN, Si₃N₄ and HfO₂), by up to 3% with a higher cutoff and finer grids (9 centres), and by under 1% when relaxed further (10). In the first two of those tests, weaker couplings changed by up to 11% and 6%. All of those were at the Γ point. For five more centres in smaller cells of InGaZnO₄, In₂O₃ and ZnO, three of them at a mean-value point, the higher cutoff and finer grids changed none by over 4%. In narrower gaps the spin reaches further, and the errors are larger: for Se⁺ in Si, in PBEsol, 512 sites on a mesh changed the nearest Si's coupling by about 20%, and a weaker one by over a factor of two. Each PAW file was tested on a few small radicals or free ions, against all-electron X2C in PySCF in the same functional, with the coupling's operator by our own code. Each isotope below has VASP's error in a for the worst test with s-like spin, and for the worst with pure p or d spin, whose a comes from polarisation alone, where there was such a test. Those errors are percentages of the all-electron HSE06 value, and a positive one lies on the side away from zero. With p or d spin, much of r²SCAN's and PBEsol's difference from HSE06 in a is this error in the core's treatment, so b and the atoms' spins compare the functionals more fairly. The field gradients weren't tested in that way. Quadrupole couplings of B, Zn, Ga, Ge and In may be somewhat off. Searching 47 defects again, with three times the random moves, found a state that was over 0.1 eV lower at 5 of their 154 stable charges (3%), all in oxides.", "definitions": "Couplings are for H = S·A·I, with the state's whole spin S, and include the sign of the isotope's magnetic moment. The isotropic part a is the contact term. The axial part b is half of the dipolar principal value of largest size, so an axial tensor has a + 2b along its axis and a − b across it. At g = 2, 28.0 MHz splits a line by 1 mT. Vzz is the electric field gradient's principal value of largest size, and η is |Vxx − Vyy|/|Vzz|. In the methods other than HSE06, b and Vzz are from the principal values whose axes lie nearest to HSE06's. An atom's spin is the net spin, in electrons, of all the space that is nearer to it than to any other atom, so a vacancy's is shared among its neighbours. The parts by angular momentum are those within its PAW sphere, which misses much of a diffuse orbital and can take in some of a neighbour's. Places are in Å from the defect's middle. They and the axes are in the Cartesian frame of the primitive cell below. A small v is a vacancy.", "notes": ["Another state, with Sz = 1/2, was relaxed too, and in HSE06 lies 0.23 eV above this one. That one has opposed spins, and so is a mixture of spin states, whose own energies usually lie further apart.", "Spin lies in the d shell of Ag. Except in high-spin d⁵ and octahedral d³, the missing orbital term can change its couplings by up to a factor of three, or even their sign.", "A list of an atom's neighbours stops at twelve, so more can lie within its range of lengths."], "structure_in_HSE06": {"in_words": "One Ag lies on a 4-fold site of C, with 12 C at 1.90 to 2.58 Å.", "atoms_as_element_x_y_z_spin": ["Ag 0.00 0.00 0.00 0.53", "C -1.10 1.10 -1.10 0.42", "C 1.10 1.09 1.10 0.42", "C -1.10 -1.10 1.10 0.42", "C 1.10 -1.10 -1.10 0.42"]}, "spin_on_all_atoms_by_element": {"HSE06": {"Ag": 0.53, "C": 2.47}, "DD-PBE0": {"Ag": 0.53, "C": 2.47}, "r²SCAN": {"Ag": 0.51, "C": 2.49}, "PBEsol": {"Ag": 0.53, "C": 2.47}}, "isotopes": {"¹⁰⁷Ag": {"I": "1/2", "γ/2π_MHz/T": -1.731, "natural_abundance_percent": 51.839, "tests_on_radicals": {"with pure d spin": {"all_electron_a_in_HSE06_MHz": 108, "VASP's_error_percent": {"HSE06": 2}}, "with s-like spin": {"all_electron_a_in_HSE06_MHz": -1759, "VASP's_error_percent": {"HSE06": 1, "r²SCAN": 1, "PBEsol": 0}}, "VASP's_error_in_b_in_HSE06_percent": 1}}, "¹³C": {"I": "1/2", "γ/2π_MHz/T": 10.708, "natural_abundance_percent": 1.07, "tests_on_radicals": {"with s-like spin": {"all_electron_a_in_HSE06_MHz": 288, "VASP's_error_percent": {"HSE06": 1, "r²SCAN": 9, "PBEsol": 5}}, "with pure p spin": {"all_electron_a_in_HSE06_MHz": 83.2, "VASP's_error_percent": {"HSE06": 5, "r²SCAN": 40, "PBEsol": 19}}, "VASP's_error_in_b_in_HSE06_percent": 3}}}, "about_the_shells": "No symmetry was imposed on the runs. The approximate point group has those of the crystal's operations that keep the nearby atoms within 0.07 Å (0.2 Å in a flexible network, if its bonds match), and the main spins and their couplings within 15%, in HSE06 or on a mesh if one was run. Spins and tensors are averaged over it, since the supercell and its k-point often have less symmetry than the defect. Where they split like nuclei by more than that, the group found is too low. A shell is the nuclei of one element that lie about as far from the defect's middle and whose principal values match within about 5% of the largest, by symmetry or by chance. Its values are their mean, and its place, neighbours and axis are those of one of them. Only the defect's own atoms, those with the most spin and the most strongly coupled are given, and none that lies nearly as close to the defect's image in the next cell. The values are for one frozen structure, whose spin can be gathered on fewer atoms than ESR finds. A real centre that hops or tunnels between like distortions shows their average, and one on another of the host's sites may differ.", "approximate_point_group": "Td", "shells": [{"nucleus": "¹⁰⁷Ag", "count": 1, "role": "the defect's own and the one with the most spin in HSE06", "place_Å": "0.00 0.00 0.00", "neighbours": "12 C at 1.90 to 2.58 Å", "spin_on_each_atom": {"HSE06": 0.527, "DD-PBE0": 0.53, "r²SCAN": 0.511, "PBEsol": 0.531}, "spin_in_its_sphere_in_HSE06": {"s": -0.016, "p": 0.162, "d": 0.286, "f": 0.007}, "isotropic_a_MHz": {"HSE06": 57.9, "DD-PBE0": 50.7, "r²SCAN": 62.2, "PBEsol": 26.2}, "core's_part_of_a_in_HSE06_MHz": 6.02, "axial_b_MHz": {"HSE06": 0.0, "DD-PBE0": 0.0, "r²SCAN": 0.0, "PBEsol": 0.0}, "principal_values_in_HSE06_MHz": [57.9, 57.9, 57.9]}, {"nucleus": "¹³C", "count": 4, "place_Å": "-1.10 1.10 -1.10", "from_the_nearest_atom_with_the_most_spin_Å": 1.9, "neighbours": "3 C at 1.49 Å and 1 Ag at 1.90 Å", "spin_on_each_atom": {"HSE06": 0.416, "DD-PBE0": 0.406, "r²SCAN": 0.413, "PBEsol": 0.373}, "spin_in_its_sphere_in_HSE06": {"s": 0.017, "p": 0.277}, "isotropic_a_MHz": {"HSE06": 19.6, "DD-PBE0": 16.9, "r²SCAN": 27.2, "PBEsol": 10.3}, "core's_part_of_a_in_HSE06_MHz": -21.0, "axial_b_MHz": {"HSE06": 16.9, "DD-PBE0": 16.6, "r²SCAN": 17.4, "PBEsol": 15.0}, "principal_values_in_HSE06_MHz": [53.5, 2.71, 2.71], "axis_of_b_in_HSE06": "0.58 -0.58 0.58"}, {"nucleus": "¹³C", "count": 12, "place_Å": "-2.71 0.89 -2.71", "from_the_nearest_atom_with_the_most_spin_Å": 3.93, "neighbours": "4 C at 1.52 to 1.55 Å", "spin_on_each_atom": {"HSE06": 0.033, "DD-PBE0": 0.033, "r²SCAN": 0.035, "PBEsol": 0.034}, "spin_in_its_sphere_in_HSE06": {"s": 0.005, "p": 0.02}, "isotropic_a_MHz": {"HSE06": 11.5, "DD-PBE0": 11.4, "r²SCAN": 12.7, "PBEsol": 11.0}, "core's_part_of_a_in_HSE06_MHz": -1.22, "axial_b_MHz": {"HSE06": 1.47, "DD-PBE0": 1.47, "r²SCAN": 1.53, "PBEsol": 1.45}, "principal_values_in_HSE06_MHz": [14.5, 10.1, 10.1], "axis_of_b_in_HSE06": "0.63 -0.46 0.63"}, {"nucleus": "¹³C", "count": 12, "place_Å": "-1.82 0.02 -1.82", "from_the_nearest_atom_with_the_most_spin_Å": 2.58, "neighbours": "4 C at 1.49 to 1.56 Å", "spin_on_each_atom": {"HSE06": 0.005, "DD-PBE0": 0.007, "r²SCAN": 0.003, "PBEsol": 0.014}, "spin_in_its_sphere_in_HSE06": {"s": -0.002, "p": -0.008}, "isotropic_a_MHz": {"HSE06": -5.36, "DD-PBE0": -4.82, "r²SCAN": -5.24, "PBEsol": -3.37}, "core's_part_of_a_in_HSE06_MHz": 0.45, "axial_b_MHz": {"HSE06": 0.55, "DD-PBE0": 0.58, "r²SCAN": 0.58, "PBEsol": 0.64}, "principal_values_in_HSE06_MHz": [-6.36, -5.47, -4.25], "axis_of_b_in_HSE06": "0.70 0.11 0.70"}, {"nucleus": "¹³C", "count": 12, "place_Å": "-2.68 0.89 0.89", "from_the_nearest_atom_with_the_most_spin_Å": 2.96, "neighbours": "4 C at 1.54 to 1.56 Å", "spin_on_each_atom": {"HSE06": 0.015, "DD-PBE0": 0.015, "r²SCAN": 0.017, "PBEsol": 0.015}, "spin_in_its_sphere_in_HSE06": {"s": 0.002, "p": 0.01}, "isotropic_a_MHz": {"HSE06": 3.66, "DD-PBE0": 3.53, "r²SCAN": 4.28, "PBEsol": 3.03}, "core's_part_of_a_in_HSE06_MHz": -0.68, "axial_b_MHz": {"HSE06": -0.41, "DD-PBE0": -0.41, "r²SCAN": -0.41, "PBEsol": -0.38}, "principal_values_in_HSE06_MHz": [4.17, 3.98, 2.84], "axis_of_b_in_HSE06": "0.21 0.69 0.69"}, {"nucleus": "¹³C", "count": 12, "place_Å": "3.58 -3.58 0.00", "from_the_nearest_atom_with_the_most_spin_Å": 5.06, "neighbours": "4 C at 1.52 to 1.54 Å", "spin_on_each_atom": {"HSE06": 0.008, "DD-PBE0": 0.008, "r²SCAN": 0.009, "PBEsol": 0.009}, "spin_in_its_sphere_in_HSE06": {"s": 0.001, "p": 0.005}, "isotropic_a_MHz": {"HSE06": 2.13, "DD-PBE0": 2.13, "r²SCAN": 2.48, "PBEsol": 2.11}, "core's_part_of_a_in_HSE06_MHz": -0.33, "axial_b_MHz": {"HSE06": 0.46, "DD-PBE0": 0.46, "r²SCAN": 0.5, "PBEsol": 0.48}, "principal_values_in_HSE06_MHz": [3.05, 1.73, 1.62], "axis_of_b_in_HSE06": "0.67 -0.67 0.34"}], "agreement_between_methods": {"about": "Each is against HSE06. The overlap is 1 − Σ|s − s′|/Σ(|s| + |s′|) over all atoms, and is 1 where their spins are the same. The counts and the mean are over the shells above that have a principal value of 5 MHz or more in HSE06, and the mean is of the changes' sizes, in the principal value whose axis lies nearest to that of HSE06's largest.", "DD-PBE0": {"overlap_of_the_atoms'_spins": 0.99, "shells_with_the_same_sign_of_a": "4 of 4", "same_strongest_shell": true, "mean_change_in_the_largest_principal_value_percent": 7}, "r²SCAN": {"overlap_of_the_atoms'_spins": 0.98, "shells_with_the_same_sign_of_a": "4 of 4", "same_strongest_shell": true, "mean_change_in_the_largest_principal_value_percent": 9}, "PBEsol": {"overlap_of_the_atoms'_spins": 0.94, "shells_with_the_same_sign_of_a": "4 of 4", "same_strongest_shell": false, "mean_change_in_the_largest_principal_value_percent": 28}}, "host_crystal": {"space_group": "Fd-3m", "primitive_cell_Å": ["0.0000 1.7799 -1.7799", "-1.7799 -1.7799 0.0000", "0.0000 1.7799 1.7799"], "supercell_matrix": [[-3, 0, 3], [-3, 0, -3], [-3, -6, -3]], "nearest_image_Å": 10.7}, "run_times": ["a rough start in PBEsol or PBEsol+U, an HSE06 relaxation, and the couplings in HSE06 and then in the three other methods, in VASP (216 atoms): 2,546 s on 16 vCPUs (AMD EPYC).", "a rough start in PBEsol or PBEsol+U and an HSE06 relaxation of the other state, in VASP (216 atoms): 723 s on 16 vCPUs (AMD EPYC)."]}